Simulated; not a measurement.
{"material": "amorphous SiO₂/largely crystalline HfO₂ with an oxide layer of Te, at 10.9×10¹⁴ cations/cm²", "family": "thinner and thicker dipole layers between amorphous silica and largely crystalline hafnia", "design": {"dopant": "Te", "codopant": null, "share": 50, "cations": 12}, "added_cations_1e14_per_cm2": {"Te": 10.88}, "method": "Learned potentials made this structure. NEP89 quenched the two films, and PET-MAD relaxed them, and then, with every mass set to 25 u, melted the middle of the stack at 5000 K, held it at 3200 K for 4.5 ps, cooled it to 1400 K in 9 ps and then to 100 K, and relaxed it. r²SCAN at 500 eV (PAW, Γ point, dipole correction) then relaxed it for up to 12 steps, towards 0.12 eV/Å. Atoms tagged 0 stayed where the potentials put them, and those tagged 2 moved as one body. The undoped stacks' and crystalline oxides' values were calculated beforehand in the DFT code, with the same PAW files. A threshold shift is the vacuum step of a blank, which is the same stack with a layer of HfO₂, less this stack's. The blank's layer has as many cations as this one. What HSE06 adds to the blank is taken from a blank with eight. No cell was tested for whether bonds still join the silica to the hafnia.", "check_against_measurements": "At this dose the method failed its check. With La, Al and Y, mean shifts from the blank were 0.37 V off, where predicting no shift gives 0.29, though the three came out in the measured order. From the stack with no layer, which wasn't the check's zero, they were 0.20 V off. The measured values were interpolated or scaled from other doses, and the other elements and quantities are unchecked at this one. No measured shift was compared for Te.", "limits": "There is no silicon channel, gate metal or fixed charge, and the layer was put at the interface by hand. The potentials have no explicit long-range electrostatics. PET-MAD's energies favour large dipoles more than r²SCAN's do, so it probably exaggerates differences between layers. The slab's free faces can set its gap. The melt's height is fixed by an assumed volume for each oxide, which the added thickness mostly repeats.", "note": "This is one small glass. Its step scatters from glass to glass by 0.6 to 1.2 V, depending on the layer, so only the mean of many is a prediction. A state's shares are as the DFT code divides it among the atoms, and another division would give other shares.", "zero_of_the_shifts": "The blank only adds HfO₂ to HfO₂, which should shift nothing, yet its vacuum step lies 0.41 ± 0.05 V from that of the stack with no layer, for an unknown cause. So the zero of these shifts is unsure by about that much, and those from the blank were mostly more negative than the measured ones.", "threshold_shift_of_all_cells_V": {"mean": -0.941, "standard_error": 0.08, "cells": 128, "mean_from_the_stack_with_no_layer": -0.531}, "r2SCAN": {"vacuum_step_hafnia_less_silica_eV": -0.86, "slab_gap_eV": 2.956, "highest_filled_state_shares": {"Si": 0.01, "O": 0.71, "Hf": 0.01, "Te": 0.28}, "lowest_empty_state_shares": {"Si": 0.01, "O": 0.41, "Hf": 0.02, "Te": 0.57}, "threshold_shift_V": -1.216, "largest_force_left_eV_per_angstrom": 0.283, "dopants": {"Te": {"effective_coordination_number": 3.75, "oxygen_bond_angstrom": 1.97, "share_of_its_oxygens_on_Si": 0.23, "share_of_its_oxygens_on_Hf": 0.37}}, "Si_O_Si_bridges": 44, "oxygens_on_one_Si": 8, "O_O_bonds": 0}, "structure_from_the_learned_potentials": {"cell_angstrom": [10.5, 10.5, 32.0], "elements": "Si Si Si O O Si O Si O O O O O Si O Si O Si O O O Si O O Si O O O O O Si Si Si O Si Si O Si O O O O Si O Si O O O O O Si Si O O O Si Si O O O Si O O Si O O O O O O O O Hf O O O Hf O O O O O O O O O O O Hf Hf O O O O Hf O Hf Hf Hf Hf Hf O O O O Hf O Hf O Hf Hf O O O O Hf O O Hf O Hf Hf Hf O O Hf Hf O Hf Hf O O O O Hf O O O O O O O O O O Te O O O O Te Te Te Te O Te O Te Te O Te Te Te O O Te O O O O O O O O O O O O O O", "tags": "100000100111101010100010000011111100110000011010001111111110111101101000122212212212222111111221112121211212122211211122211221112212212111221221111111111111111111111111111111111111", "positions_angstrom": [[4.085, 7.308, 11.898], [4.351, 6.326, 8.945], [2.448, 8.462, 8.096], [2.838, 4.144, 6.256], [7.627, 9.33, 5.398], [5.653, 1.527, 7.846], [3.997, 8.967, 11.821], [7.677, 0.293, 6.093], [6.146, 0.677, 6.526], [4.181, 1.405, 12.02], [7.782, 6.625, 10.112], [3.904, 6.528, 10.484], [1.022, 4.627, 12.515], [7.079, 5.138, 6.198], [7.755, 10.419, 11.59], [1.261, 4.443, 6.506], [4.779, 1.017, 9.123], [0.442, 7.311, 6.447], [3.574, 3.929, 12.748], [1.574, 8.473, 6.713], [0.241, 3.421, 5.705], [9.214, 2.897, 6.021], [10.185, 6.653, 10.693], [8.537, 1.519, 5.362], [8.112, 7.9, 6.028], [5.745, 7.101, 8.787], [7.882, 7.853, 7.649], [10.353, 6.924, 7.898], [9.377, 2.788, 12.27], [10.363, 10.427, 11.91], [10.439, 7.702, 9.419], [9.164, 10.294, 10.796], [8.714, 6.422, 11.385], [3.046, 3.328, 10.261], [7.291, 6.694, 8.638], [4.309, 4.074, 6.935], [8.573, 2.106, 15.072], [6.83, 7.305, 13.432], [3.362, 9.729, 8.444], [4.557, 2.524, 7.247], [8.149, 4.062, 5.637], [8.451, 0.153, 7.51], [8.473, 1.536, 8.379], [9.463, 8.969, 9.86], [3.164, 0.694, 9.106], [7.405, 5.312, 7.79], [1.435, 8.304, 9.382], [3.285, 7.091, 8.01], [7.002, 2.208, 8.449], [9.685, 7.836, 5.594], [2.464, 5.014, 13.22], [0.402, 3.22, 11.949], [0.138, 0.408, 14.545], [9.507, 5.069, 19.129], [2.834, 9.836, 20.972], [0.82, 0.545, 13.079], [3.331, 10.483, 11.899], [9.133, 1.105, 9.786], [1.256, 2.057, 12.686], [4.376, 4.826, 8.369], [4.114, 3.013, 11.514], [5.598, 3.558, 11.098], [2.999, 6.081, 17.147], [1.7, 3.256, 9.244], [0.984, 4.418, 8.126], [2.528, 0.31, 10.536], [8.14, 6.357, 16.829], [9.368, 2.627, 7.619], [0.499, 3.214, 10.324], [7.318, 6.586, 5.464], [1.026, 5.926, 5.868], [5.529, 4.662, 6.009], [1.437, 9.859, 22.52], [3.846, 6.373, 24.816], [6.333, 1.126, 26.575], [3.846, 9.872, 24.817], [9.263, 4.516, 21.264], [6.376, 6.373, 24.618], [1.128, 6.369, 24.639], [5.189, 4.544, 22.856], [6.332, 4.624, 26.572], [3.534, 1.119, 26.635], [2.51, 1.106, 22.735], [8.773, 8.121, 26.638], [1.088, 4.619, 26.595], [6.333, 8.129, 26.568], [9.103, 2.866, 24.823], [4.159, 8.919, 18.653], [6.681, 9.866, 22.505], [6.666, 6.412, 22.487], [6.16, 9.586, 16.742], [0.015, 4.6, 22.952], [2.593, 8.143, 22.87], [6.375, 9.88, 24.614], [2.385, 6.37, 26.218], [7.749, 4.597, 22.688], [1.464, 6.437, 22.51], [3.984, 1.075, 21.224], [10.22, 1.118, 25.118], [3.978, 8.095, 21.333], [7.626, 9.871, 26.203], [6.508, 7.947, 18.964], [1.13, 9.871, 24.637], [5.316, 6.521, 21.066], [2.85, 2.811, 21.001], [2.385, 2.868, 26.218], [5.256, 1.06, 22.891], [10.218, 4.618, 25.121], [0.065, 9.954, 21.02], [7.626, 6.37, 26.205], [2.385, 9.87, 26.219], [9.102, 9.869, 24.821], [0.03, 8.096, 22.882], [9.335, 7.813, 19.188], [6.378, 2.869, 24.615], [1.397, 2.852, 22.52], [0.139, 6.25, 20.988], [7.798, 8.148, 22.651], [7.626, 2.867, 26.204], [3.533, 8.12, 26.634], [4.964, 4.622, 25.099], [6.677, 2.84, 22.478], [9.278, 8.277, 21.163], [1.13, 2.864, 24.636], [3.848, 2.871, 24.819], [7.853, 6.498, 18.851], [9.27, 1.13, 21.398], [1.926, 8.685, 17.184], [4.963, 8.124, 25.097], [4.965, 1.122, 25.098], [8.068, 6.342, 20.936], [1.089, 8.121, 26.595], [8.772, 4.617, 26.636], [7.808, 1.112, 22.82], [10.219, 8.12, 25.12], [2.684, 6.639, 20.85], [10.496, 1.124, 23.011], [2.574, 4.654, 22.597], [1.089, 1.122, 26.595], [8.775, 1.117, 26.637], [5.395, 9.783, 20.895], [9.103, 6.37, 24.826], [3.532, 4.622, 26.633], [5.263, 8.195, 22.985], [6.869, 4.637, 18.912], [4.013, 4.45, 21.182], [8.67, 2.485, 17.815], [1.689, 4.475, 18.872], [2.963, 6.556, 12.833], [8.073, 9.974, 20.894], [6.894, 3.042, 17.952], [7.802, 0.79, 13.617], [0.628, 6.105, 18.918], [2.471, 7.415, 15.88], [0.048, 2.809, 21.04], [2.021, 4.338, 16.808], [3.677, 0.271, 16.478], [7.612, 3.251, 11.308], [9.934, 1.406, 16.176], [6.648, 8.66, 14.271], [5.075, 9.672, 15.18], [5.95, 9.719, 18.764], [8.17, 5.078, 15.496], [2.122, 1.827, 8.483], [5.582, 7.016, 12.45], [2.867, 10.329, 18.117], [8.227, 4.977, 11.978], [5.332, 2.815, 20.959], [4.308, 7.806, 15.642], [4.181, 0.963, 19.116], [6.216, 0.788, 14.631], [0.626, 2.796, 16.053], [6.905, 5.966, 14.394], [2.286, 5.035, 14.821], [8.077, 2.783, 20.917], [6.978, 2.396, 12.896], [0.47, 5.473, 16.807], [6.762, 3.982, 16.225], [8.26, 7.403, 12.599], [2.254, 10.27, 13.106]]}, "structure_after_r2SCAN": {"cell_angstrom": [10.5, 10.5, 32.0], "elements": "Si Si Si O O Si O Si O O O O O Si O Si O Si O O O Si O O Si O O O O O Si Si Si O Si Si O Si O O O O Si O Si O O O O O Si Si O O O Si Si O O O Si O O Si O O O O O O O O Hf O O O Hf O O O O O O O O O O O Hf Hf O O O O Hf O Hf Hf Hf Hf Hf O O O O Hf O Hf O Hf Hf O O O O Hf O O Hf O Hf Hf Hf O O Hf Hf O Hf Hf O O O O Hf O O O O O O O O O O Te O O O O Te Te Te Te O Te O Te Te O Te Te Te O O Te O O O O O O O O O O O O O O", "tags": "100000100111101010100010000011111100110000011010001111111110111101101000122212212212222111111221112121211212122211211122211221112212212111221221111111111111111111111111111111111111", "positions_angstrom": [[4.164, 7.352, 11.889], [4.351, 6.326, 8.945], [2.448, 8.462, 8.096], [2.838, 4.144, 6.256], [7.627, 9.33, 5.398], [5.653, 1.527, 7.846], [4.059, 9.001, 11.784], [7.677, 0.293, 6.093], [6.146, 0.677, 6.526], [4.238, 1.425, 11.954], [7.801, 6.669, 10.102], [3.945, 6.542, 10.494], [1.136, 4.689, 12.37], [7.079, 5.138, 6.198], [7.778, 10.443, 11.59], [1.261, 4.443, 6.506], [4.784, 1.008, 9.114], [0.442, 7.311, 6.447], [3.691, 3.983, 12.653], [1.574, 8.473, 6.713], [0.241, 3.421, 5.705], [9.214, 2.897, 6.021], [10.198, 6.633, 10.675], [8.537, 1.519, 5.362], [8.112, 7.9, 6.028], [5.745, 7.101, 8.787], [7.882, 7.853, 7.649], [10.353, 6.924, 7.898], [9.464, 2.914, 12.312], [10.399, 10.487, 11.902], [10.446, 7.702, 9.423], [9.188, 10.313, 10.808], [8.728, 6.429, 11.371], [3.082, 3.332, 10.212], [7.291, 6.694, 8.638], [4.309, 4.074, 6.935], [8.533, 1.976, 15.172], [6.916, 7.369, 13.435], [3.362, 9.729, 8.444], [4.557, 2.524, 7.247], [8.149, 4.062, 5.637], [8.451, 0.153, 7.51], [8.473, 1.536, 8.379], [9.492, 8.977, 9.882], [3.166, 0.698, 9.091], [7.405, 5.312, 7.79], [1.445, 8.296, 9.38], [3.285, 7.091, 8.01], [7.002, 2.208, 8.449], [9.685, 7.836, 5.594], [2.556, 5.041, 13.12], [0.484, 3.265, 11.911], [0.225, 0.544, 14.513], [10.009, 4.808, 19.1], [3.356, 9.57, 20.951], [0.888, 0.606, 13.044], [3.38, 10.51, 11.87], [9.152, 1.108, 9.774], [1.35, 2.11, 12.635], [4.376, 4.826, 8.369], [4.193, 3.024, 11.44], [5.688, 3.524, 11.008], [3.592, 5.624, 16.878], [1.721, 3.248, 9.222], [0.984, 4.418, 8.126], [2.541, 0.326, 10.522], [8.598, 6.106, 16.743], [9.368, 2.627, 7.619], [0.517, 3.189, 10.285], [7.318, 6.586, 5.464], [1.026, 5.926, 5.868], [5.529, 4.662, 6.009], [1.97, 9.58, 22.501], [4.411, 6.094, 24.789], [6.898, 0.848, 26.548], [4.411, 9.594, 24.791], [9.79, 4.256, 21.238], [6.94, 6.094, 24.592], [1.693, 6.09, 24.613], [5.736, 4.289, 22.802], [6.897, 4.346, 26.546], [4.099, 0.84, 26.609], [3.064, 0.834, 22.721], [9.338, 7.842, 26.612], [1.653, 4.341, 26.569], [6.898, 7.851, 26.542], [9.667, 2.587, 24.797], [4.68, 8.623, 18.756], [7.241, 9.582, 22.482], [7.183, 6.149, 22.439], [6.379, 9.771, 16.73], [0.568, 4.297, 22.924], [3.138, 7.87, 22.842], [6.94, 9.601, 24.588], [2.95, 6.091, 26.192], [8.29, 4.343, 22.651], [1.99, 6.163, 22.49], [4.521, 0.816, 21.242], [10.785, 0.839, 25.092], [4.505, 7.814, 21.289], [8.191, 9.592, 26.176], [7.093, 7.813, 18.776], [1.694, 9.592, 24.611], [5.848, 6.283, 21.0], [3.381, 2.546, 20.975], [2.949, 2.59, 26.192], [5.815, 0.793, 22.874], [10.782, 4.339, 25.094], [0.605, 9.662, 20.99], [8.191, 6.092, 26.179], [2.95, 9.591, 26.193], [9.667, 9.59, 24.795], [0.58, 7.852, 22.88], [9.91, 7.506, 19.133], [6.942, 2.59, 24.589], [1.925, 2.579, 22.488], [0.587, 6.023, 21.055], [8.357, 7.854, 22.628], [8.19, 2.588, 26.178], [4.098, 7.841, 26.608], [5.529, 4.344, 25.073], [7.228, 2.565, 22.449], [9.835, 7.959, 21.148], [1.695, 2.586, 24.61], [4.413, 2.593, 24.793], [8.345, 6.288, 18.78], [9.799, 0.846, 21.377], [2.413, 8.13, 17.577], [5.528, 7.845, 25.07], [5.53, 0.844, 25.072], [8.535, 6.085, 20.858], [1.654, 7.843, 26.569], [9.337, 4.338, 26.61], [8.361, 0.834, 22.806], [10.783, 7.842, 25.094], [3.201, 6.346, 20.841], [11.053, 0.848, 22.972], [3.133, 4.376, 22.581], [1.654, 0.843, 26.569], [9.34, 0.838, 26.611], [5.931, 9.541, 20.885], [9.668, 6.091, 24.8], [4.097, 4.343, 26.607], [5.813, 7.919, 22.946], [7.226, 4.498, 18.852], [4.545, 4.183, 21.152], [8.798, 2.367, 17.761], [2.076, 4.123, 18.598], [3.059, 6.601, 12.844], [8.612, 9.684, 20.882], [7.05, 2.986, 17.816], [7.786, 0.776, 13.637], [1.129, 5.824, 18.855], [2.94, 7.195, 16.01], [0.583, 2.536, 21.001], [2.284, 4.111, 16.57], [3.7, -0.102, 16.603], [7.699, 3.246, 11.312], [10.06, 1.506, 16.165], [6.768, 8.755, 14.229], [5.187, 9.612, 15.251], [6.412, 9.566, 18.752], [8.29, 5.015, 15.304], [2.127, 1.822, 8.454], [5.661, 7.075, 12.455], [3.225, 9.916, 18.354], [8.157, 5.013, 11.967], [5.857, 2.532, 20.939], [4.765, 7.726, 15.873], [4.636, 0.634, 19.106], [6.13, 0.809, 14.489], [0.41, 3.125, 15.902], [6.991, 6.104, 14.484], [2.308, 4.962, 14.701], [8.608, 2.511, 20.912], [7.078, 2.445, 12.91], [0.988, 5.567, 16.815], [6.912, 3.988, 16.14], [8.338, 7.427, 12.588], [2.31, 10.312, 13.076]]}, "run_times": ["melt and quench of 2 cells with the learned potential PET-MAD, 64 runs (180 atoms): 2,871 to 10,060 s each on 4 vCPUs (AMD EPYC, Intel Xeon).", "r²SCAN relaxation, 128 runs (180 atoms): 181 to 1,734 s each on 16 vCPUs (AMD EPYC, Intel Xeon).", "HSE06 single point, 4 runs (180 atoms): 1,315 to 2,470 s each on 16 vCPUs (Intel Xeon)."]}